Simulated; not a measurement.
{"series": "CH2CCH* → CH2* + CHC*, on the clean faces of conductors", "what_changes": "the face", "about": "These values are gathered from the members' own records, and the series may have further members that aren't given here. A pair of members is compared in the methods that have both. The methods disagree on it if two put it in opposite orders, each by more than any stated margin, and it's otherwise too close to tell if one is within that margin. Signs are counted likewise. A percentage is null where the mean size is within the margin. Agreement between methods doesn't show that they're right.", "quantities": [{"quantity": "the reaction's energy, in eV", "methods_and_checks": ["Plane-wave PAW DFT. rev-vdW-DF2 made the structures and vibrations, from starts that learned potentials proposed, and r²SCAN+rVV10, optB88-vdW and RPBE are single points on those structures. optB88-vdW is close kin to rev-vdW-DF2, so their agreement shows little, and RPBE has no dispersion, so it binds large fragments too weakly. A star marks what is adsorbed. Each fragment is alone in its cell on a clean face, where a film that grows is crowded and rough. Energies are electronic, with no zero-point energy unless they say so. Against 9 binding energies of H, O and small molecules on Ru, Rh and Ir, derived from measurements, the mean absolute error was 0.33 eV (29% of the mean size) in rev-vdW-DF2, 0.49 (43%) in r²SCAN+rVV10, 0.33 (29%) in optB88-vdW and 0.29 (25%) in RPBE. In rev-vdW-DF2, all of them were too strong. RPBE's error is mostly that of NH₃ and two alkanes, which it binds too weakly or not at all. In rev-vdW-DF2, 7 differences between them of over 0.2 eV (0.61 on average) were 25% off, and 100% had the right sign. So rev-vdW-DF2 missed our pass mark (0.2 eV and 25%, with differences under 50% off and 85% right in sign). Trends between faces are barely tested. No measured case had a halogen, a precursor or a large ligand, or was on Mo or a compound."], "members": [{"member": "HfN(100)", "rev-vdW-DF2": 0.93, "r²SCAN+rVV10": 0.56, "optB88-vdW": 0.77, "RPBE": 0.87}, {"member": "IrSi(011)", "rev-vdW-DF2": 0.44, "r²SCAN+rVV10": 0.36, "optB88-vdW": 0.43, "RPBE": 0.4}, {"member": "MnP-type RhSi(011)", "rev-vdW-DF2": 0.69, "r²SCAN+rVV10": 0.66, "optB88-vdW": 0.67, "RPBE": 0.65}, {"member": "NiAl(100)", "rev-vdW-DF2": 0.27, "r²SCAN+rVV10": 0.31, "optB88-vdW": 0.2, "RPBE": 0.33}, {"member": "NiSi₂(111)", "rev-vdW-DF2": 1.14, "r²SCAN+rVV10": 1.25, "optB88-vdW": 1.07, "RPBE": 1.05}], "agreement": {"margin": 0.05, "all methods but RPBE": {"on_each_member's_sign": {"agree": 5, "disagree": 0}, "on_each_pair's_order": {"agree": 8, "disagree": 1, "too_close_to_tell": 1}}, "all methods": {"on_each_member's_sign": {"agree": 5, "disagree": 0}, "on_each_pair's_order": {"agree": 8, "disagree": 1, "too_close_to_tell": 1}}, "r²SCAN+rVV10 against rev-vdW-DF2": {"on_each_member's_sign": {"agree": 5, "disagree": 0}, "on_each_pair's_order": {"agree": 8, "disagree": 1, "too_close_to_tell": 1}, "mean_difference": -0.066, "mean_absolute_difference_as_percent_of_the_mean_size": 18.2, "mean_absolute_difference_in_changes_between_members_as_percent_of_their_mean_size": 48.4}, "optB88-vdW against rev-vdW-DF2": {"on_each_member's_sign": {"agree": 5, "disagree": 0}, "on_each_pair's_order": {"agree": 10, "disagree": 0}, "mean_difference": -0.066, "mean_absolute_difference_as_percent_of_the_mean_size": 9.5, "mean_absolute_difference_in_changes_between_members_as_percent_of_their_mean_size": 15.7}, "RPBE against rev-vdW-DF2": {"on_each_member's_sign": {"agree": 5, "disagree": 0}, "on_each_pair's_order": {"agree": 10, "disagree": 0}, "mean_difference": -0.034, "mean_absolute_difference_as_percent_of_the_mean_size": 8.4, "mean_absolute_difference_in_changes_between_members_as_percent_of_their_mean_size": 14.3}}}, {"quantity": "the barrier, as the rise from the reactants to the highest of them, the top and the products, in eV", "methods_and_checks": ["Plane-wave PAW DFT. rev-vdW-DF2 made the structures and vibrations, from starts that learned potentials proposed, and r²SCAN+rVV10, optB88-vdW and RPBE are single points on those structures. optB88-vdW is close kin to rev-vdW-DF2, so their agreement shows little, and RPBE has no dispersion, so it binds large fragments too weakly. A star marks what is adsorbed. Each fragment is alone in its cell on a clean face, where a film that grows is crowded and rough. Energies are electronic, with no zero-point energy unless they say so. Against 15 barriers of small molecules on Ru, Rh, Ir and NiAl, derived from measurements (three are those of functionals that match molecular beams, one of them RPBE), the mean absolute error was 0.41 eV (46% of the mean size) in rev-vdW-DF2, 0.50 (55%) in r²SCAN+rVV10, 0.35 (39%) in optB88-vdW and 0.16 (18%) in RPBE. On average rev-vdW-DF2 put the 7 from the gas 0.56 eV (77%) too low, the 5 splittings on the surface 0.29 eV (31%) too low and the 3 recombinations 0.28 eV (22%) too high. In rev-vdW-DF2, 29 differences between them of over 0.2 eV (0.87 on average) were 58% off, and 86% had the right sign. So rev-vdW-DF2 missed our pass mark (0.2 eV and 25%, with differences under 50% off and 85% right in sign). RPBE met it. Trends between faces are barely tested. No measured case had a halogen, a precursor or a large ligand, or was on Mo or a silicide."], "members": [{"member": "HfN(100)", "rev-vdW-DF2": 1.35, "r²SCAN+rVV10": 1.14, "optB88-vdW": 1.24, "RPBE": 1.38}, {"member": "IrSi(011)", "rev-vdW-DF2": 1.39, "r²SCAN+rVV10": 1.69, "optB88-vdW": 1.28, "RPBE": 1.31}, {"member": "MnP-type RhSi(011)", "rev-vdW-DF2": 1.57, "r²SCAN+rVV10": 1.78, "optB88-vdW": 1.51, "RPBE": 1.51}, {"member": "NiAl(100)", "rev-vdW-DF2": 1.89, "r²SCAN+rVV10": 2.03, "optB88-vdW": 1.86, "RPBE": 1.93}, {"member": "NiSi₂(111)", "r²SCAN+rVV10": 2.31, "optB88-vdW": 2.1, "RPBE": 2.15}]}]}